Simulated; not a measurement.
{"formula": "NiIn2Se4", "space_group": "P1", "property": "lattice thermal conductivity", "of": {"temperature_K": 300}, "method": {"name": "the phonons' Boltzmann equation with three-phonon, four-phonon and isotope scattering but none by spins, and wave-like tunnelling between branches, on forces from r²SCAN+rVV10", "program": "The DFT code, phono3py 4.13 and FourPhonon 1.3, with our own scripts for the force constants", "known_error": "In our test of r²SCAN near 300 K on 44 crystals that are bonded in three dimensions, it lay typically 13% above single crystals' measured values and 50% above polycrystals', and one in ten was off by a factor of 2. None of those was a metal or a magnet, or held hydrogen."}, "notes": ["The crystal is taken as perfectly ordered, and any mixing of its elements on one kind of site, as in a solid solution, would usually lower the conductivity, and greatly if their masses differ widely.", "The conductivity is a mean over directions, for the perfect lattice as it is at 0 K, whether or not that survives to this temperature.", "The force constants were fitted to the forces in 142 randomly displaced supercells, with Born charges found by perturbation theory with PBEsol+U, on the crystal as relaxed in that, with a U of 6.2 eV on Ni.", "The forces are those of the antiferromagnetic state that was calculated, at 0 K. Heat that the spins carry is left out, and so is their scattering of phonons. That scattering would lower the lattice's part, above all where the spins are disordered. In our test at 300 K, MnF₂, MnO and MnTe, and NiO and Fe₂O₃ with a U, came out at 0.7 to 1.4 times their measured conductivities, but Cr₂O₃ at 3.4 times.", "The strongest bonds set the cubic forces' share, which says little of a loosely held atom.", "The carriers' medians are weighted by the heat that each mode carries, and that of the free path needn't be the product of the other two. These medians follow whichever modes still carry the heat, so more scattering can raise them.", "Branches are counted from the lowest at each wavevector.", "The phonons' mesh has 1,521 wavevectors, and a listed mode's share of the heat is that of all its equivalent wavevectors together. The modes nearest Γ also stand for the longer waves that the mesh misses, so their shares, and those of the lowest frequencies, depend on the mesh.", "Tunnelling between branches is in the conductivity, and is left out of the shares of the heat and of the medians.", "An element's sites are numbered in the order in which the structure lists them.", "The heat capacity and the diffusivity too are the vibrations' alone.", "Wavevectors q are in the reciprocal axes of the conventional cell.", "The remaining notes are on the crystal's structure and ground state.", "Without a U, the gap in r²SCAN+rVV10 of a compound with moments on an open d shell can be several times too narrow.", "r²SCAN+rVV10 can choose the wrong magnetic order, or give one to a crystal that really has none."], "values": {"conductivity_W_per_m_K": 2.0, "conductivity_by_axis_W_per_m_K": {"a": 1.9, "b": 2.0, "c": 2.2}, "principal_conductivities_W_per_m_K": [1.9, 1.9, 2.2], "isotopically_pure_conductivity_W_per_m_K": 2.0, "conductivity_in_100_nm_grains_W_per_m_K": 1.4, "conductivity_by_axis_within_one_100_nm_grain_W_per_m_K": {"a": 1.4, "b": 1.4, "c": 1.5}, "frequency_below_which_heat_is_carried_in_100_nm_grains_cm-1": {"50%": 39, "90%": 73}, "percent_of_heat_by_the_lowest_three_branches_in_100_nm_grains": 79, "lattice_thermal_diffusivity_mm2_per_s": 1.3, "isochoric_heat_capacity_MJ_per_m3_K": 1.52, "heat_carriers": {"median_free_path_nm": 30, "median_speed_km_per_s": 1.8, "median_lifetime_ps": 15, "percent_of_heat_capacity_that_carries_half_the_heat": 1.1}, "frequency_below_which_heat_is_carried_cm-1": {"50%": 35, "90%": 67}, "percent_of_heat_by_frequency_cm-1": {"0 to 10": 4, "10 to 20": 14, "20 to 30": 22, "30 to 40": 22, "40 to 50": 16, "50 to 60": 9, "60 to 70": 4, "70 to 80": 3, "80 to 90": 1, "over 90": 4}, "percent_of_heat_by_branch": {"1": 24, "2": 29, "3": 31, "4": 4, "5": 3, "6": 2, "7 to 21": 7}, "modes_that_carry_the_most_heat": [{"branch": 3, "at": "q = (0, 1/13, 1/9)", "equivalent_wavevectors": 2, "frequency_cm-1": 21, "speed_km_per_s": 3.2, "lifetime_ps": 71, "percent_of_heat": 2.2}, {"branch": 3, "at": "q = (0, 0, 1/9)", "equivalent_wavevectors": 2, "frequency_cm-1": 20, "speed_km_per_s": 3.1, "lifetime_ps": 72, "percent_of_heat": 2.0}, {"branch": 2, "at": "q = (1/13, 0, 0)", "equivalent_wavevectors": 2, "frequency_cm-1": 12, "speed_km_per_s": 2.6, "lifetime_ps": 76, "percent_of_heat": 1.4}, {"branch": 3, "at": "q = (1/13, 1/13, 1/9)", "equivalent_wavevectors": 2, "frequency_cm-1": 24, "speed_km_per_s": 3.4, "lifetime_ps": 41, "percent_of_heat": 1.3}, {"branch": 3, "at": "q = (1/13, 0, 0)", "equivalent_wavevectors": 2, "frequency_cm-1": 16, "speed_km_per_s": 3.1, "lifetime_ps": 45, "percent_of_heat": 1.2}, {"branch": 3, "at": "q = (0, 1/13, 0)", "equivalent_wavevectors": 2, "frequency_cm-1": 17, "speed_km_per_s": 3.3, "lifetime_ps": 41, "percent_of_heat": 1.2}, {"branch": 1, "at": "q = (1/13, 0, 0)", "equivalent_wavevectors": 2, "frequency_cm-1": 7, "speed_km_per_s": 2.3, "lifetime_ps": 81, "percent_of_heat": 1.1}, {"branch": 3, "at": "q = (1/13, 0, 1/9)", "equivalent_wavevectors": 2, "frequency_cm-1": 22, "speed_km_per_s": 3.4, "lifetime_ps": 31, "percent_of_heat": 1.1}], "heat_capacity_weighted_anharmonic_linewidth_percent_of_frequency": 1.6, "cubic_forces_at_classical_thermal_displacements_percent_of_harmonic": 21, "four_phonon_percent_of_heat_carrying_phonons_scattering": 11, "tunnelling_percent_of_conductivity": 3}, "structure": {"cell": {"a": 5.506, "b": 5.706, "c": 6.931, "alpha": 67.49, "beta": 66.91, "gamma": 89.94}, "sites": [["Ni", "1a", 0, 0, 0], ["In", "1a", 0.4731, 0.492, 0.0034], ["In", "1a", 0.7101, 0.2314, 0.5074], ["Se", "1a", 0.0836, 0.6388, 0.271], ["Se", "1a", 0.302, 0.3971, 0.7334], ["Se", "1a", 0.5859, 0.0695, 0.2492], ["Se", "1a", 0.8863, 0.8656, 0.7539]], "relaxed_in": "r²SCAN+rVV10", "starting_structure": "a calculated one from the Open Quantum Materials Database"}, "ground_state": {"method": "r²SCAN+rVV10", "program": "dft", "energy_above_hull_meV_per_atom": 51, "magnetic_order": "antiferromagnetic"}, "notes_on_the_results": {"notes": ["The direction of the lowest principal value lies 32° from a.", "The conductivity would be 13% higher without four-phonon scattering, and 1% lower in the relaxation-time approximation.", "Our own correction for the longest sound waves, which phono3py's mesh samples poorly, gives 10% of the conductivity.", "The grains' walls are taken to scatter every phonon. The conductivity in grains includes 0.07 W/(m K) of tunnelling, which was calculated again with the walls' scattering added to the modes' widths. The values by axis within one grain include tunnelling.", "Tunnelling isn't calculated again for the mean values without four-phonon scattering and with one isotope of each element, but is held at 0.07 W/(m K).", "By the fitted force constants, the lowest optical mode at Γ is 64 cm⁻¹, with 51% of its kinetic energy on Se (19% on Se1 and 13% on Se2), 36% on In (24% on In2 and 13% on In1) and 12% on Ni; and the lowest mode of the waves that double the cell, at q = (1/2, 1/2, 0), is 31 cm⁻¹, with 47% of its kinetic energy on In (30% on In2 and 17% on In1) and 44% on Se (18% on Se1 and 13% on Se3). Under 40 cm⁻¹ the fit can be off by tens of cm⁻¹, and can hide a weak instability. A mode can be low because its atoms are heavy, so these shares needn't show which atom is held most loosely.", "A separate calculation of its harmonic spectrum, by frozen waves, found no imaginary mode at its own wavevectors.", "The remaining notes are on the crystal's structure and ground state.", "The crystal's relaxation began in space group I-4 with 7 atoms in the primitive cell, and didn't keep that symmetry."]}, "run_times": {"this_property": ["Drawing of randomly displaced supercells: 1 s on 4 vCPUs (AMD EPYC).", "r²SCAN+rVV10 single point, 146 runs (spin-polarised): from 36 s (42 atoms, 16 k-points) to 6.8 min (70 atoms, 15 k-points) on 16 vCPUs, summing to 6.4 h.", "PBEsol+U single point, 4 runs (14 atoms, spin-polarised): from 8 s (18 k-points, light settings) to 33 s (30 k-points) on 4 vCPUs (AMD EPYC), summing to 84 s.", "PBEsol+U single point, 2 runs (14 atoms, spin-polarised): 30 s (144 k-points) and 31 s (126 k-points) on 16 vCPUs (AMD EPYC).", "PBEsol+U search for the lowest filling of the orbitals, 2 runs (14 atoms, 12 k-points, spin-polarised, light settings): 14 to 29 s each on 4 vCPUs (AMD EPYC).", "PBEsol+U relaxation (14 atoms, 60 k-points, spin-polarised, 7 steps): 40 s on 16 vCPUs (AMD EPYC).", "PBEsol+U single point with band energies, 3 runs (14 atoms, 126 k-points, spin-polarised): from 31 s (bands at 30 k-points) to 1.8 min (bands at 227 k-points) on 16 vCPUs (AMD EPYC), summing to 3.0 min.", "PBEsol+U DFPT permittivity and Born charges with their ground state (14 atoms, 80 k-points, 192-point k-mesh for the density and further k-points of its own for the field's response, spin-polarised): 8.2 min on 32 vCPUs (AMD EPYC).", "phono3py and FourPhonon, phonon Boltzmann transport with three-phonon scattering and randomly sampled four-phonon processes, after a fit of force constants to given forces (7 atoms, 1,521 three-phonon q-points): 11 min on 16 vCPUs (Intel Xeon).", "Together these used 111 vCPU-hours."]}}